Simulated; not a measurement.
{"material": "amorphous Sr₀.₈Y₀.₂O₁.₁ on GaN", "family": "amorphous insulators on GaN and silicon carbide", "design": {"channel": "GaN", "host": "Sr", "guest": "Y", "share": 0.2, "nitrogen": 0}, "what": "one cell of amorphous Sr₀.₈Y₀.₂O₁.₁", "formula": "Sr40Y10O55", "method": "Quenched from the melt with the learned potential PET-MAD, which also gave the vibrations, and relaxed with its cell in r²SCAN (our DFT code). The gap with vibrations is from one snapshot, so its difference from the gap at rest is noisy. A gap is at Γ. It passes over one filled level for every 20 anions, and up to as many empty ones that are spread over fewer than ten atoms. Our DFT code is version 0.2.0, and VASP is version 6.6.1, in our patched build r10. PET-MAD gives forces in two ways, as the gradient of its energy and by a quicker direct prediction, which needn't agree with it. This cell was quenched with the gradient, and the glasses in the method's own check against measurements with the direct forces. The optical permittivity is from r²SCAN in VASP.", "check_against_measurements": {"summary": "Barriers for holes were compared with 18 photoemission values from three groups, mostly of simple oxides on GaN. A change of insulator within one group's values was 0.63 eV off, against 1.03 eV for predicting no change, but among the metal oxides alone it was hardly better than predicting no change. Barriers for electrons failed the same check (1.6 eV off, no better than no change), and oxynitrides, the interface's own dipole and the other properties are unchecked.", "properties": {"barrier for holes": {"bar": "missed, with an error in a change of 0.63 eV, where 0.5 was allowed and predicting no change gives 1.03", "least_change_taken_as_resolved": "0.65 eV"}}, "failed": {"barrier for electrons": "an error in a change of 1.63 eV, against a bar of 0.50 and 1.60 for predicting no change"}}, "known_limit": "Against 12 measured cases on GaN and SiC, ten of this method's conduction edges were within about 0.8 eV, as often high as low. MgO's was about 3 eV too low, and that of an oxide of Al and Ti 1.5 eV too high. So a change in the barrier for electrons between insulators was no better than predicting none.", "caveats": ["By our own rule, a cell is partly crystallised if its cations' strongest Bragg peak is over half a perfect crystal's. Glassy ones have 0.15 to 0.4 of it, and some lie between.", "The hybrid's gaps of these glasses can miss those of real films by about 2 eV either way. Silica's is 9.9 eV against a measured 8.9 (Afanas'ev and Stesmans, 2000), and MgO's barriers on GaN are 2.3 eV for holes and 0.1 for electrons, against a measured 1.2 and 2.8 (Supardan and colleagues, 2019)."], "quench_ps": 13.8, "partly_crystallised": false, "density_g_cm3": 4.14, "optical_permittivity_zz": 3.214, "gap_ev": {"r2scan": 2.549, "hse06": 3.479, "dielectric_dependent_pbe0": 4.703, "dielectric_dependent_pbe0_with_vibrations": 4.495}, "cations": {"Sr": {"anions_around": 5.125, "median_bond_angstrom": 2.513}, "Y": {"anions_around": 5.1, "median_bond_angstrom": 2.234}}, "largest_force_left_ev_angstrom": 0.046, "structure_from_learned_potential": {"lattice_angstrom": [[12.833, 0.0, 0.0], [0.0, 12.833, 0.0], [0.0, 0.0, 12.833]], "sites_fractional": [["O", 0.1127, 0.2659, 0.136], ["Sr", 0.1893, 0.8887, 0.9472], ["Sr", 0.3892, 0.5536, 0.1953], ["Sr", 0.8547, 0.6099, 0.6855], ["Sr", 0.8375, 0.2621, 0.3192], ["Sr", 0.6562, 0.3851, 0.7959], ["O", 0.5288, 0.1221, 0.485], ["O", 0.4981, 0.3843, 0.1811], ["O", 0.6933, 0.1371, 0.295], ["O", 0.0406, 0.458, 0.9728], ["O", 0.4249, 0.1391, 0.2711], ["O", 0.3042, 0.724, 0.2525], ["Sr", 0.2374, 0.2723, 0.627], ["Sr", 0.3628, 0.4351, 0.7809], ["O", 0.2288, 0.0298, 0.8329], ["Sr", 0.0585, 0.2147, 0.438], ["Sr", 0.9157, 0.9721, 0.5397], ["Sr", 0.6944, 0.1071, 0.8028], ["Sr", 0.5149, 0.6611, 0.685], ["Sr", 0.4728, 0.9666, 0.6037], ["O", 0.5924, 0.8213, 0.6147], ["O", 0.3673, 0.8396, 0.9573], ["O", 0.8806, 0.4342, 0.6103], ["O", 0.5381, 0.7223, 0.8562], ["O", 0.8909, 0.159, 0.4776], ["Sr", 0.5469, 0.9811, 0.3147], ["Sr", 0.5025, 0.2334, 0.6332], ["O", 0.2261, 0.4804, 0.5779], ["O", 0.327, 0.1115, 0.6085], ["Sr", 0.6297, 0.7706, 0.1623], ["O", 0.7681, 0.8978, 0.1461], ["O", 0.682, 0.5596, 0.7399], ["Sr", 0.7096, 0.1056, 0.4992], ["Y", 0.0434, 0.4551, 0.557], ["O", 0.7842, 0.9471, 0.4052], ["Sr", 0.0774, 0.6331, 0.8913], ["O", 0.1986, 0.1443, 0.3479], ["Sr", 0.3919, 0.0743, 0.1065], ["Sr", 0.6967, 0.4426, 0.5505], ["O", 0.8808, 0.3747, 0.1655], ["O", 0.7017, 0.394, 0.359], ["Y", 0.7188, 0.8691, 0.7131], ["O", 0.9932, 0.5728, 0.2098], ["Sr", 0.3029, 0.2891, 0.2416], ["Sr", 0.5503, 0.2632, 0.3332], ["O", 0.8494, 0.797, 0.6378], ["O", 0.3659, 0.2993, 0.4398], ["O", 0.5021, 0.9239, 0.1368], ["O", 0.3145, 0.7677, 0.59], ["Sr", 0.6729, 0.6196, 0.9187], ["Y", 0.0562, 0.4138, 0.2189], ["O", 0.3986, 0.9484, 0.4266], ["O", 0.3596, 0.2418, 0.0301], ["O", 0.0031, 0.949, 0.9208], ["Y", 0.3627, 0.8251, 0.1296], ["Sr", 0.1181, 0.0795, 0.1937], ["Y", 0.8054, 0.015, 0.253], ["Sr", 0.8897, 0.5483, 0.0597], ["Sr", 0.8536, 0.8675, 0.9888], ["Y", 0.4809, 0.3625, 0.0052], ["O", 0.3427, 0.6146, 0.7712], ["O", 0.1487, 0.7733, 0.7702], ["Sr", 0.0372, 0.3809, 0.8032], ["O", 0.375, 0.4846, 0.9687], ["O", 0.9305, 0.119, 0.2046], ["O", 0.8816, 0.6824, 0.9115], ["O", 0.2129, 0.6914, 0.0095], ["Y", 0.3807, 0.6703, 0.9351], ["O", 0.5202, 0.0485, 0.7787], ["O", 0.73, 0.5914, 0.1811], ["Sr", 0.943, 0.2433, 0.0487], ["Sr", 0.2267, 0.9401, 0.6697], ["Sr", 0.8543, 0.5341, 0.331], ["Sr", 0.5313, 0.9013, 0.914], ["O", 0.768, 0.0186, 0.6572], ["O", 0.5785, 0.7738, 0.3393], ["O", 0.2176, 0.466, 0.1964], ["Y", 0.3745, 0.4569, 0.4945], ["O", 0.0523, 0.5617, 0.7006], ["O", 0.2447, 0.9592, 0.1213], ["O", 0.0621, 0.2986, 0.6088], ["O", 0.4701, 0.6848, 0.0867], ["O", 0.4337, 0.5646, 0.3876], ["Sr", 0.8785, 0.245, 0.6497], ["Sr", 0.3901, 0.7605, 0.4129], ["Sr", 0.9844, 0.8472, 0.7638], ["Sr", 0.3584, 0.1551, 0.8459], ["O", 0.9203, 0.2359, 0.845], ["O", 0.6445, 0.434, 0.9747], ["O", 0.72, 0.9233, 0.8717], ["O", 0.2191, 0.3104, 0.8094], ["O", 0.7464, 0.6044, 0.4686], ["O", 0.0117, 0.3956, 0.3857], ["Sr", 0.6873, 0.4139, 0.1543], ["Sr", 0.7125, 0.787, 0.4694], ["O", 0.4884, 0.4329, 0.6171], ["O", 0.0491, 0.9915, 0.6635], ["Sr", 0.2136, 0.3754, 0.0077], ["Sr", 0.6091, 0.5825, 0.3399], ["Sr", 0.1528, 0.6589, 0.1792], ["Sr", 0.0576, 0.0955, 0.8203], ["Y", 0.2203, 0.6568, 0.6689], ["Y", 0.3505, 0.1091, 0.4273], ["O", 0.4913, 0.3046, 0.8329], ["O", 0.6884, 0.2541, 0.6563]]}, "structure_after_r2scan": {"lattice_angstrom": [[13.168, 0.121, 0.201], [0.121, 12.741, -0.026], [0.201, -0.026, 12.613]], "sites_fractional": [["O", 0.1158, 0.2662, 0.1383], ["Sr", 0.1837, 0.8942, 0.946], ["Sr", 0.387, 0.5537, 0.1863], ["Sr", 0.8568, 0.607, 0.7205], ["Sr", 0.8419, 0.2602, 0.3205], ["Sr", 0.6647, 0.3771, 0.7992], ["O", 0.5342, 0.1221, 0.4818], ["O", 0.5004, 0.3817, 0.1817], ["O", 0.6998, 0.1407, 0.2896], ["O", 0.0463, 0.4513, 0.9897], ["O", 0.4269, 0.1418, 0.2736], ["O", 0.304, 0.7249, 0.2542], ["Sr", 0.2391, 0.2857, 0.6199], ["Sr", 0.3796, 0.4332, 0.7848], ["O", 0.2169, 0.0316, 0.8231], ["Sr", 0.0552, 0.2188, 0.4398], ["Sr", 0.9041, 0.9679, 0.5473], ["Sr", 0.6764, 0.103, 0.8028], ["Sr", 0.5265, 0.6491, 0.6863], ["Sr", 0.4831, 0.9732, 0.6078], ["O", 0.5895, 0.8147, 0.616], ["O", 0.3603, 0.8471, 0.9521], ["O", 0.8821, 0.4496, 0.6006], ["O", 0.531, 0.7179, 0.8566], ["O", 0.8921, 0.1614, 0.4861], ["Sr", 0.5443, 0.9854, 0.3145], ["Sr", 0.5058, 0.2465, 0.6257], ["O", 0.2235, 0.4843, 0.5674], ["O", 0.3416, 0.1276, 0.619], ["Sr", 0.625, 0.7834, 0.1556], ["O", 0.7663, 0.8974, 0.1447], ["O", 0.6821, 0.5502, 0.742], ["Sr", 0.7124, 0.1119, 0.4992], ["Y", 0.0441, 0.4639, 0.5544], ["O", 0.789, 0.948, 0.4037], ["Sr", 0.0908, 0.6299, 0.9048], ["O", 0.2071, 0.156, 0.3589], ["Sr", 0.3828, 0.0735, 0.1101], ["Sr", 0.6981, 0.4562, 0.551], ["O", 0.8832, 0.3789, 0.1681], ["O", 0.7042, 0.393, 0.3568], ["Y", 0.7107, 0.8579, 0.7186], ["O", 0.9874, 0.5827, 0.209], ["Sr", 0.3033, 0.2945, 0.2528], ["Sr", 0.5519, 0.2646, 0.3331], ["O", 0.8455, 0.7888, 0.6482], ["O", 0.3753, 0.3064, 0.446], ["O", 0.4929, 0.9241, 0.1341], ["O", 0.2864, 0.7593, 0.5717], ["Sr", 0.6074, 0.5904, 0.9699], ["Y", 0.0557, 0.4206, 0.2061], ["O", 0.3987, 0.9526, 0.4372], ["O", 0.3566, 0.2397, 0.0311], ["O", 0.9986, 0.944, 0.9131], ["Y", 0.3554, 0.8246, 0.1272], ["Sr", 0.1207, 0.0855, 0.2034], ["Y", 0.8093, 0.0146, 0.2499], ["Sr", 0.8855, 0.5577, 0.0581], ["Sr", 0.8502, 0.8645, 0.9816], ["Y", 0.4849, 0.3445, 0.0079], ["O", 0.3438, 0.6117, 0.7663], ["O", 0.1577, 0.7677, 0.7806], ["Sr", 0.0517, 0.383, 0.8077], ["O", 0.4042, 0.488, 0.9692], ["O", 0.936, 0.1182, 0.2083], ["O", 0.9117, 0.6848, 0.9062], ["O", 0.2217, 0.6923, 0.0226], ["Y", 0.3731, 0.6783, 0.9256], ["O", 0.5133, 0.0385, 0.7872], ["O", 0.7083, 0.5885, 0.1417], ["Sr", 0.9521, 0.2471, 0.0463], ["Sr", 0.2246, 0.9284, 0.659], ["Sr", 0.8593, 0.5234, 0.3393], ["Sr", 0.5277, 0.8969, 0.9202], ["O", 0.7465, 0.0079, 0.6542], ["O", 0.5783, 0.7809, 0.3349], ["O", 0.2162, 0.4691, 0.1946], ["Y", 0.3775, 0.4681, 0.4926], ["O", 0.0552, 0.5608, 0.7065], ["O", 0.2393, 0.9598, 0.1261], ["O", 0.063, 0.3071, 0.6103], ["O", 0.4712, 0.6873, 0.0786], ["O", 0.4376, 0.5671, 0.3773], ["Sr", 0.8788, 0.2623, 0.6508], ["Sr", 0.3904, 0.7633, 0.4115], ["Sr", 0.9909, 0.8286, 0.7613], ["Sr", 0.3532, 0.1462, 0.8311], ["O", 0.9322, 0.2452, 0.8433], ["O", 0.6443, 0.3981, 0.9811], ["O", 0.7124, 0.9234, 0.8761], ["O", 0.2308, 0.3238, 0.8081], ["O", 0.7341, 0.6078, 0.4487], ["O", 0.0129, 0.4006, 0.3819], ["Sr", 0.6937, 0.3987, 0.1564], ["Sr", 0.7081, 0.7889, 0.4641], ["O", 0.4895, 0.4447, 0.613], ["O", 0.0488, 0.9748, 0.6521], ["Sr", 0.222, 0.3715, 0.0095], ["Sr", 0.6077, 0.5839, 0.3222], ["Sr", 0.152, 0.6624, 0.1947], ["Sr", 0.0476, 0.087, 0.8061], ["Y", 0.218, 0.6476, 0.6683], ["Y", 0.3555, 0.1154, 0.4351], ["O", 0.5006, 0.2935, 0.8289], ["O", 0.6916, 0.2558, 0.6494]]}, "run_times": ["r²SCAN and HSE06 on the channel's crystal in our DFT code (4 atoms): 11 s on 16 vCPUs (Intel Xeon).", "melt and quench of the insulator on the channel with PET-MAD, 10 runs (282 atoms): 878 to 1,743 s each on 16 vCPUs (AMD EPYC, Intel Xeon).", "r²SCAN relaxation of the stack in our DFT code, 10 runs (372 atoms): 611 to 2,356 s each on 16 vCPUs (Intel Xeon).", "melt, quench and vibrations of the glass with PET-MAD, on its energy's gradient, 6 runs (105 atoms): 1,993 to 2,174 s each on 4 vCPUs (Intel Xeon).", "r²SCAN relaxation of the glass in our DFT code, 6 runs (105 atoms): 148 to 606 s each on 16 vCPUs (AMD EPYC, Intel Xeon).", "levels of the glass in our DFT code, once with HSE06 and twice with dielectric-dependent PBE0, 6 runs (105 atoms): 276 to 524 s each on 16 vCPUs (AMD EPYC, Intel Xeon)."]}